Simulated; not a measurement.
{"formula": "KAuI2Br2", "space_group": "P2_1/c", "property": "Mössbauer parameters", "of": {"nucleus": "197Au"}, "method": {"name": "r²SCAN+rVV10", "program": "dft", "known_error": "Those of linear gold(I) were 11 to 38% too small, and those of square-planar gold(III) up to 1.9 mm/s off, most of all where the measured one is near zero."}, "notes": ["Spin–orbit coupling is left out, which can move the gradients at and beside Au and I. In our tests it moved some heavy elements' by next to nothing, and Bi's in Bi₂Se₃ by over half.", "The remaining notes are on the crystal's structure and ground state.", "In our tests on compounds of Rh, Ir, Pd, Pt or Au with oxygen or a halogen, the gap in r²SCAN+rVV10 was typically 30 to 50% narrower than HSE06's, which may itself be too wide.", "With spin–orbit coupling a gap in r²SCAN+rVV10 is usually too narrow, so it needn't be nearer the real one than the gap without."], "values": {"sites": {"Au": {"isomer_shift_mm_per_s": null, "quadrupole_splitting_mm_per_s": 0.88, "Vzz_1e21_V_per_m2": 8.13, "asymmetry": 0.39, "Vzz_axis": "at 90° to its shortest bond (to Br)"}}}, "structure": {"cell": {"a": 7.205, "b": 6.463, "c": 10.137, "beta": 118.6}, "sites": [["K", "2a", 0, 0, 0], ["Au", "2d", 0.5, 0, 0.5], ["I", "4e", 0.4539, 0.1791, 0.8225], ["Br", "4e", 0.1146, 0.553, 0.8674]], "relaxed_in": "r²SCAN+rVV10", "starting_structure": "a calculated one, made by putting other elements into a structure from the Materials Project or the Crystallography Open Database and relaxing it with the learned potential PET-OMat"}, "ground_state": {"method": "r²SCAN+rVV10", "program": "dft", "energy_above_hull_meV_per_atom": 9, "magnetic_order": "none"}, "notes_on_the_results": {"notes": ["The parameters are for atoms at rest. Velocities are for the γ ray of 77.3 keV. The splitting has the sign of eQVzz, for the ground level's tabulated quadrupole moment Q of +547 mb (Stone, IAEA, INDC(NDS)-0833, 2021).", "At Au the isomer shift comes out as +0.66 mm/s.", "By Löwdin's projections in the DFT code, Au's d orbitals hold 9.46 electrons, and dxy + dx²−y² − (dxz + dyz)/2 − dz² is −0.42, with z along the axis of Vzz. These counts move charge from anions to cations, so they compare only between sites with like neighbours, and to about 0.03 electron. A positive imbalance makes Vzz more positive, but uneven p orbitals, which aren't counted, often outweigh it.", "The isomer shift is against a source in Pt, from the density at the nucleus by a straight line that is fitted to the measured shifts of 12 sites. It misses those by nearly a fifth of their range, so the shift isn't given as a value."]}, "run_times": {"this_property": ["r²SCAN+rVV10 single point with electric field gradients (12 atoms, 90 k-points): 20 s on 4 vCPUs (Intel Xeon).", "r²SCAN+rVV10 single point (12 atoms, 90 k-points): 19 s on 16 vCPUs (Intel Xeon).", "Together these used 6.4 vCPU-minutes."]}}